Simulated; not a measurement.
{"formula": "Fe4O(PO4)2", "space_group": "P2_1/c", "property": "surface energy and band edges", "of": {"face": "(0 1 0)", "termination": "O, with O at 0.59 Å and Fe2O2 at 1.06 Å beneath it as cut"}, "method": {"name": "r²SCAN+U (U = 2.5 eV on Fe) on a slab", "program": "dft"}, "notes": ["The cut parts a slightly buckled plane of atoms, and a face that ends in the whole plane can have very different values.", "The cut breaks 13.4 Fe–O (2.01 to 2.28 Å) bonds per nm², for the two new faces together.", "In the slab, the orbitals that have a U started from the crystal's own filling. The free atoms were slightly shaken. The outer ions' other fillings weren't searched, and one may lie lower.", "The slab is bare and stoichiometric. A learned potential (PET-OMat) chose its cut and starting positions, from which r²SCAN+U relaxed it.", "The remaining notes are on the crystal's structure and ground state.", "In our tests on oxides, the gap in r²SCAN with a U missed measured ones by 0.5 eV on average, and was about as often too wide as too narrow.", "r²SCAN+U can choose the wrong magnetic order, or give one to a crystal that really has none."], "caution": "Some of these results are doubtful; see the notes after them.", "structure": {"cell": {"a": 6.608, "b": 11.323, "c": 9.326, "beta": 104.19}, "sites": [["Fe", "4e", 0.0271, 0.1329, 0.3189], ["Fe", "4e", 0.2698, 0.119, 0.7505], ["Fe", "4e", 0.3218, 0.6037, 0.4665], ["Fe", "4e", 0.4511, 0.5935, 0.1195], ["P", "4e", 0.2033, 0.1721, 0.075], ["P", "4e", 0.2601, 0.6285, 0.8149], ["O", "4e", 0.0059, 0.1071, 0.0845], ["O", "4e", 0.0397, 0.6689, 0.742], ["O", "4e", 0.1684, 0.2013, 0.5146], ["O", "4e", 0.2564, 0.5581, 0.2383], ["O", "4e", 0.2702, 0.5064, 0.8959], ["O", "4e", 0.3236, 0.1949, 0.2398], ["O", "4e", 0.3355, 0.0969, 0.9928], ["O", "4e", 0.3655, 0.712, 0.9433], ["O", "4e", 0.3899, 0.6179, 0.6986]], "relaxed_in": "r²SCAN+U (U = 2.5 eV on Fe)", "starting_structure": "a measured one from the Crystallography Open Database", "slab": {"atoms": 60, "thickness_A": 11.3, "surface_cell": {"a": 6.61, "b": 9.33, "gamma": 104.2}}}, "values": {"surface_energy_J_per_m2": null, "ionisation_energy_eV": null, "electron_affinity_eV": null}, "ground_state": {"method": "r²SCAN+U", "program": "dft", "energy_above_hull_meV_per_atom": 5, "magnetic_order": "ferrimagnetic"}, "notes_on_the_results": {"notes": ["Those differ slightly, which adds to the error of any difference between the runs, and can by itself fail a check.", "The slab, or the cell that it's set against, may not have kept the crystal's state of spins and orbitals. So its figures are unreliable, and none is given as a value.", "The remaining notes are on the crystal's structure and ground state.", "The lowest calculated mixture of competing phases rests on the fitted energy of Fe, with which that metal's compounds are usually off by 0.1 eV for each of its atoms, and seldom by over 0.3. Alloys and other metal-rich compounds of Fe are left out in r²SCAN+U, and one of them might lower the mixture."], "on_the_method": {"known_error": "None applies, since it gives no value."}}, "run_times": {"this_property": ["The learned potential PET-OMat, first guess at the structure, which DFT may not use (60 atoms): 10 s on 4 vCPUs (AMD EPYC).", "The learned potential PET-OMat, screening and relaxations of candidate slabs, 5 runs: from 15 s (at most 96 atoms) to 23 min (at most 200 atoms, 11 faces) on 16 vCPUs, summing to 32 min.", "r²SCAN+U relaxation in a fixed cell, 7 runs (spin-polarised): from 5.0 min (60 atoms, 24 k-points, 6 steps) to 35 min (120 atoms, 6 k-points, cell with vacuum, 8 steps) on 16 vCPUs (Intel Xeon), summing to 2.0 h.", "r²SCAN+U single point, 10 runs (spin-polarised): from 53 s (60 atoms, 24 k-points) to 16 min (180 atoms, 6 k-points, cell with vacuum) on 16 vCPUs (Intel Xeon), summing to 45 min.", "r²SCAN+U single point with band energies, 3 runs (spin-polarised): from 36 s (60 atoms, 12 k-points, bands at 1 k-point) to 26 min (180 atoms, 8 k-points, bands at 17 k-points, cell with vacuum) on 16 vCPUs (Intel Xeon), summing to 46 min.", "HSE06 single point (60 atoms, 12 k-points, spin-polarised): 2.5 min on 32 vCPUs (Intel Xeon).", "HSE06 single point, with its SCF unconverged, 4 runs (120 atoms, 4 k-points, spin-polarised, cell with vacuum): 75 to 82 min each on 32 vCPUs (Intel Xeon), summing to 5.2 h.", "r²SCAN+U relaxation in a fixed cell, with its SCF unconverged (60 atoms, 6 k-points, spin-polarised, cell with vacuum): 12 min on 16 vCPUs (Intel Xeon).", "r²SCAN+U relaxation in a fixed cell (60 atoms, 6 k-points, spin-polarised, cell with vacuum, 12 steps): 63 min on 32 vCPUs (Intel Xeon).", "Together these used 269 vCPU-hours.", "These runs were for 3 cuts of its faces together."]}}